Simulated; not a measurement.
{"formula": "NaB3H8", "space_group": "Pmn2_1", "property": "Seebeck coefficient against doping and temperature", "of": {"carriers": "holes"}, "method": {"name": "Boltzmann equation at a constant relaxation time, on r²SCAN's bands with spin–orbit coupling and without rVV10", "program": "The DFT code and BoltzTraP2 26.3.1", "known_error": "In our only tests with gaps over 1 eV in r²SCAN, on three oxides and TiCoSb, whose gaps reach 2.2 eV, it fell short of all 14 measured coefficients, typically by a third."}, "notes": ["BoltzTraP2 interpolated the bands from 177 k-points that symmetry leaves distinct, and misses further points near the edges by about 2 meV.", "Each mass is that of one parabolic band with as many holes and the same conductivity or Seebeck coefficient.", "The values without an axis are for grains of all orientations side by side.", "While one sign of carrier conducts, the coefficient depends on how the relaxation time changes with energy, and not on its length. The second set of values has scattering in proportion to the density of states, which in doped crystals missed measurements by more, nearly always falling short, and sometimes had the wrong sign.", "Doping only moves the Fermi level in the static crystal's bands, which is crude at 10²¹ per cm³. Phonon drag and polarons are left out, and whether the crystal can be so doped or so heated isn't calculated.", "The remaining notes are on the crystal's structure and ground state.", "The gap in r²SCAN+rVV10 is typically 20 to 30% too narrow, by our tests."], "caution": "Some of these results are doubtful; see the notes after them.", "values": {"net_doping_per_cm3": [1e+18, 1e+19, 1e+20, 1e+21], "seebeck_coefficient_microvolt_per_K": {"300 K": [698, 500, 302, 114], "600 K": [770, 571, 373, 180], "900 K": [810, 612, 414, 218]}, "seebeck_coefficient_with_scattering_by_density_of_states_microvolt_per_K": {"300 K": [660, 462, 265, 76], "600 K": [726, 528, 330, 135], "900 K": [771, 573, 375, 180]}, "seebeck_coefficient_by_axis_microvolt_per_K": {"a": {"300 K": [720, 522, 324, 133], "600 K": [789, 591, 393, 198], "900 K": [823, 625, 426, 229]}, "b": {"300 K": [681, 482, 284, 91], "600 K": [744, 546, 348, 153], "900 K": [785, 587, 389, 193]}, "c": {"300 K": [711, 513, 315, 128], "600 K": [786, 588, 390, 197], "900 K": [827, 629, 431, 235]}}, "conductivity_over_relaxation_time_1e18_per_ohm_m_s": {"300 K": [0.011, 0.11, 1.1, 9.6], "600 K": [0.0081, 0.081, 0.8, 7.2], "900 K": [0.0061, 0.061, 0.61, 5.6]}, "conductivity_over_relaxation_time_by_axis_1e18_per_ohm_m_s": {"a": {"300 K": [0.0088, 0.088, 0.89, 9.1], "600 K": [0.0079, 0.079, 0.79, 7.5], "900 K": [0.0065, 0.065, 0.65, 6.1]}, "b": {"300 K": [0.016, 0.16, 1.6, 13], "600 K": [0.01, 0.1, 1.0, 8.3], "900 K": [0.0068, 0.068, 0.67, 5.9]}, "c": {"300 K": [0.0073, 0.073, 0.73, 7.1], "600 K": [0.0062, 0.062, 0.61, 5.8], "900 K": [0.0051, 0.051, 0.5, 4.8]}}, "fermi_level_below_the_valence_band_top_eV": {"300 K": [-0.15, -0.09, -0.03, 0.05], "600 K": [-0.36, -0.24, -0.12, 0.02], "900 K": [-0.59, -0.41, -0.23, -0.04]}, "conductivity_mass_in_electron_masses": {"300 K": [2.6, 2.6, 2.6, 2.9], "600 K": [3.5, 3.5, 3.5, 3.9], "900 K": [4.6, 4.6, 4.6, 5.0]}, "seebeck_mass_in_electron_masses": {"300 K": [4.9, 4.9, 4.8, 4.2], "600 K": [4.2, 4.2, 4.2, 4.0], "900 K": [3.9, 3.9, 3.9, 3.7]}, "highest_power_factor_over_relaxation_time_1e10_W_per_m_K2_s": {"300 K": 14, "600 K": 23, "900 K": 27}, "doping_at_that_power_factor_per_cm3": {"300 K": 5e+20, "600 K": 1e+21, "900 K": 1e+21}, "seebeck_coefficient_at_that_power_factor_microvolt_per_K": {"300 K": 170, "600 K": 180, "900 K": 218}, "gap_of_these_bands_eV": 6.17}, "structure": {"cell": {"a": 7.587, "b": 5.768, "c": 4.394}, "sites": [["Na", "2a", 0, 0.0698, 0], ["B", "2a", 0, 0.496, 0.3828], ["B", "4b", 0.117, 0.7478, 0.5036], ["H", "2a", 0, 0.3206, 0.5338], ["H", "2a", 0, 0.4669, 0.1116], ["H", "4b", 0.1747, 0.7689, 0.7575], ["H", "4b", 0.1806, 0.5525, 0.4315], ["H", "4b", 0.1845, 0.8719, 0.3156]], "relaxed_in": "r²SCAN+rVV10", "starting_structure": "a measured one from the Crystallography Open Database"}, "ground_state": {"method": "r²SCAN+rVV10", "program": "dft", "energy_above_hull_meV_per_atom": 56, "magnetic_order": "none"}, "notes_on_the_results": {"notes": ["The bands have a gap of 6.17 eV, against a gap of 6.17 eV without spin–orbit coupling.", "Within 0.3 eV of their top, the valence bands have maxima at Γ (one valley) and at the zone-boundary point k = (0, 0.5, 0) (one valley). Here k is in the reciprocal axes of the conventional cell. Valleys with a barrier of under 15 meV between them count as one.", "The highest power factor is sought among the dopings of 10¹⁷ to 10²¹ per cm³ that give the coefficient the carriers' own sign, and leave the Fermi level within 0.5 eV of the gap. At 600 and 900 K it is still rising at one of those limits.", "The remaining notes are on the crystal's structure and ground state.", "Its volume ends 8% smaller than in the measured structure from which it began, which is beyond the usual error."]}, "run_times": {"this_property": ["r²SCAN single point, 2 runs (24 atoms): 11 s (48 k-points) and 23 s (200 k-points) on 4 vCPUs (AMD EPYC).", "r²SCAN single point with band energies (24 atoms, 48 k-points, bands at 87 k-points): 10 s on 16 vCPUs (AMD EPYC).", "r²SCAN single point with band energies (24 atoms, 48 k-points, bands at 25 k-points): 11 s on 4 vCPUs (AMD EPYC).", "r²SCAN+SOC single point with band energies, 3 runs (24 atoms, 48 k-points): from 8 s (bands at 25 k-points) to 13 s (bands at 45 k-points) on 16 vCPUs, summing to 33 s.", "BoltzTraP2, band interpolation and Boltzmann transport (24 atoms, 11 bands, 177 irreducible k-points): 5 s on 4 vCPUs (AMD EPYC).", "BoltzTraP2, band interpolation and search for valleys (24 atoms, 11 bands, 177 irreducible k-points): 3 s on 4 vCPUs (AMD EPYC).", "Together these used 15 vCPU-minutes."]}}